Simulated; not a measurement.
{"formula": "VOF2", "space_group": "P1", "property": "refractive index and optical absorption", "method": {"name": "r²SCAN+U by independent particles, moved to HSE06's gap, without excitons, local fields, phonons or spin–orbit coupling", "program": "dft", "known_error": "We have no test on magnets, and in our tests on 54 other crystals with direct gaps over 1.2 eV, it missed the refractive index measured below the gap by 3% on average."}, "notes": ["In a magnet one shift for all transitions is crude, and those within an ion's own shell, which colour many such crystals, are missing.", "The onsets share the error of HSE06's gap. In our tests on seven magnetic oxides of Ti or V, HSE06's gap was 0.9 to 2.2 eV wider than the measured one.", "The remaining notes are on the crystal's structure and ground state.", "In our tests on five chlorides and bromides, the gap in r²SCAN with a U was up to 1.5 eV too narrow. We have tested no fluoride, whose gap may be several eV too narrow.", "r²SCAN+U can choose the wrong magnetic order, or give one to a crystal that really has none."], "caution": "The crystal's structure or ground state is in some doubt; see the notes after the results.", "structure": {"cell": {"a": 5.173, "b": 5.287, "c": 12.576, "alpha": 91.87, "beta": 90.51, "gamma": 119.35}, "sites": [["V", "1a", 0, 0, 0], ["V", "1a", 0.0123, 0.0274, 0.5049], ["V", "1a", 0.3142, 0.64, 0.1628], ["V", "1a", 0.3343, 0.6949, 0.6713], ["V", "1a", 0.6712, 0.2943, 0.3378], ["V", "1a", 0.6867, 0.3597, 0.8374], ["O", "1a", 0.1041, 0.3508, 0.0868], ["O", "1a", 0.2215, 0.3089, 0.5821], ["O", "1a", 0.4175, 0.9842, 0.7452], ["O", "1a", 0.5798, 0.0277, 0.2501], ["O", "1a", 0.7932, 0.1897, 0.4406], ["O", "1a", 0.8955, 0.6512, 0.9122], ["F", "1a", 0.0628, 0.5369, 0.2858], ["F", "1a", 0.1272, 0.8649, 0.1166], ["F", "1a", 0.206, 0.8005, 0.5443], ["F", "1a", 0.2759, 0.1557, 0.3824], ["F", "1a", 0.3915, 0.1747, 0.9457], ["F", "1a", 0.4336, 0.4978, 0.7793], ["F", "1a", 0.5544, 0.5045, 0.2256], ["F", "1a", 0.6088, 0.8227, 0.0535], ["F", "1a", 0.719, 0.8264, 0.6116], ["F", "1a", 0.7574, 0.6687, 0.4148], ["F", "1a", 0.8712, 0.1348, 0.8815], ["F", "1a", 0.9219, 0.4688, 0.7115]], "relaxed_in": "r²SCAN+U (U = 1 eV on V)", "starting_structure": "a calculated one from the Materials Project"}, "values": {"refractive_index_at_long_wavelengths": 1.97, "electronic_permittivity": 3.89, "refractive_index_at_589_nm": 2.14, "refractive_index_at_589_nm_by_polarisation": {"at 42° from a": 1.72, "at 40° from b": 1.99, "at 50° from b": 2.6}, "birefringence_at_long_wavelengths": 0.647, "birefringence_at_589_nm": 0.885, "abbe_number": null, "onset_of_direct_absorption_at_1_per_μm_eV": 2.75, "onset_above_band_gap_eV": 0.03, "onset_of_direct_absorption_at_10_per_μm_eV": 2.87, "direct_absorption_at_589_nm_per_μm": 0, "efficiency_of_an_ideal_solar_cell_0.5_μm_thick_by_direct_absorption_percent": 7.8}, "ground_state": {"method": "r²SCAN+U", "program": "dft", "energy_above_hull_meV_per_atom": 33, "magnetic_order": "antiferromagnetic", "kind_of_order_is_decided_in_this_method": false}, "notes_on_the_results": {"notes": ["Every transition is moved up by 1.17 eV, which makes the least direct gap 2.75 eV, as in HSE06. The band gap in HSE06 is 2.72 eV, and without phonons nothing is absorbed between the two.", "The transition across r²SCAN+U's least direct gap is forbidden or nearly so: its Kane energy 2|p|²/m is under 0.01 eV. The first transition at that point whose mean Kane energy is 1 eV or more lies 2.85 eV higher.", "Some polarisation reaches 1 per μm at 2.75 eV, and at 3.08 eV all of them do, a spread of 0.33 eV. The first polarisation lies at 37° from b and the last at 42° from a, 89° apart.", "Up to 10 eV, the mean ε₂, smoothed by 0.1 eV, has peaks of 5.1 at 3.0 eV and 3.5 at 6.3 eV.", "The mean index rises by 0.2557 from 656 to 486 nm, for an Abbe number of 4.4, which doesn't count, since the crystal absorbs at or near those wavelengths.", "Sunlight (AM1.5G) offers 3.9 mA/cm² above the band gap of 2.72 eV, of which a film 500 nm thick on a mirror, with no reflection at its front, absorbs 3.5. With only the radiative loss of a perfect absorber with that gap, a film's efficiency would be 7.8%.", "The remaining notes are on the crystal's structure and ground state.", "The crystal lies 33 meV per atom above another structure of this formula, one from our own calculations in space group Cc.", "The magnetic order is undecided, since the lowest states are too close to rank with confidence."]}, "run_times": {"this_property": ["HSE06 single point with band energies (48 atoms, 16 k-points, bands at 6 k-points, spin-polarised): 4.6 min on 32 vCPUs (Intel Xeon).", "r²SCAN+U single point with independent-particle optics (48 atoms, 84 k-points, 391 bands, k·p interpolation between the k-points, spin-polarised): 12 min on 16 vCPUs (Intel Xeon).", "r²SCAN+U single point with independent-particle optics (48 atoms, 84 k-points, 1 k-point for the optics, 126 empty bands, spin-polarised): 6.6 min on 16 vCPUs (AMD EPYC).", "Together these used 7.4 vCPU-hours."]}}